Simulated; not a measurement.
{"formula": "Na4BaCl6", "space_group": "Cmcm", "property": "phonon spectrum", "method": {"name": "harmonic phonons by finite displacements in r²SCAN+rVV10", "program": "The DFT code for the forces and phonopy 4.13 for the interpolation, with our own scripts for the force constants and sums", "known_error": "In our tests of r²SCAN on insulators without moments, the highest optical frequency at Γ, without any longitudinal shift, was typically 1.3% from the measured one (91 crystals) and the entropy at 298 K 1.2% (62), with nine in ten within about 6 and 4%, but one soft polar mode was 30% too low."}, "notes": ["The force constants are from frozen waves at 6 distinct wavevectors, on a superlattice that is at least 8 Å across.", "The LO–TO splitting is from Born charges and ε∞ found by perturbation theory with r²SCAN.", "The optical frequencies at Γ are without the shift of the longitudinal modes.", "On a superlattice under 10 Å across the displacements may be off by 5% or more, since it has few of the long waves on which they rest.", "The sums over the modes are given whether or not the crystal survives to each temperature, and leave out anharmonicity and thermal expansion.", "An instability between the calculated wavevectors could be missed, as could a weak one to a uniform strain.", "The Debye temperature is that of a Debye spectrum with the same mean frequency, and can lie far from the usual one, which rests on the sound waves.", "The dispersion's lines are in the reciprocal axes of the conventional cell, and run from Γ up to the wave that doubles the primitive cell. A point with * is interpolated, which is least sure for the lowest branches, and can make a real mode imaginary. At ζ = 0 the longitudinal modes have their shift for that direction. On a superlattice under 10 Å across, a low mode with * can be off by half or more, as one was in our test of HfVGe.", "Wavevectors q are in the reciprocal axes of the conventional cell. After ≡ comes the shortest equivalent one.", "The remaining notes are on the crystal's structure and ground state.", "The gap of a halide in r²SCAN+rVV10 is typically 25 to 35% too narrow, by our tests."], "values": {"has_imaginary_modes": false, "highest_frequency_cm-1": 271, "optical_frequencies_at_gamma_cm-1": [35, 35, 37, 45, 54, 66, 69, 77, 77, 82, 92, 92, 105, 106, 108, 109, 113, 126, 126, 127, 128, 131, 132, 132, 132, 133, 136, 140, 146, 148, 149, 149, 154, 157, 159, 160, 162, 163, 165, 165, 165, 166, 167, 168, 174, 174, 175, 176, 179, 180, 181, 186, 187, 194, 197, 215, 216, 216, 218, 228, 234, 252, 265], "highest_longitudinal_frequency_at_gamma_cm-1": 271, "frequencies_at_zone_boundary_cm-1": {"q = (0, 0, 1/2)": [20, 20, 20, 20, 34, 34, 58, 58, 58, 58, 82, 82, 88, 88, 101, 101, 108, 108, 110, 110, 127, 127, 129, 129, 131, 131, 132, 132, 132, 132, 146, 146, 146, 146, 152, 152, 159, 159, 161, 161, 166, 166, 166, 166, 167, 167, 171, 171, 175, 175, 177, 177, 181, 181, 186, 186, 202, 202, 216, 216, 219, 219, 244, 244, 268, 268], "q = (1, 0, 1/2) ≡ (0, 1, 1/2)": [37, 37, 46, 46, 52, 52, 66, 66, 78, 78, 79, 79, 84, 84, 86, 86, 92, 92, 105, 105, 113, 113, 118, 118, 119, 119, 130, 130, 130, 130, 143, 143, 144, 144, 149, 149, 156, 156, 157, 157, 168, 168, 171, 171, 174, 174, 176, 176, 180, 180, 184, 184, 186, 186, 202, 202, 208, 208, 221, 221, 232, 232, 237, 237, 242, 242], "q = (1, 0, 0) ≡ (0, 1, 0)": [38, 42, 43, 45, 51, 52, 62, 69, 70, 78, 79, 83, 84, 85, 85, 92, 92, 94, 101, 106, 110, 114, 116, 116, 121, 122, 128, 128, 132, 134, 143, 145, 145, 146, 147, 150, 151, 154, 157, 159, 166, 170, 170, 172, 172, 173, 175, 177, 178, 181, 182, 186, 191, 194, 197, 197, 207, 213, 219, 223, 228, 233, 233, 240, 243, 243], "q = (1/2, 1/2, 0)": [48, 48, 52, 53, 86, 87, 92, 92, 93, 94, 96, 103, 105, 110, 111, 113, 113, 116, 121, 122, 123, 124, 127, 128, 128, 135, 135, 136, 136, 137, 139, 145, 154, 155, 156, 158, 160, 162, 165, 166, 168, 168, 171, 172, 173, 174, 174, 176, 177, 178, 178, 181, 182, 184, 185, 186, 190, 193, 207, 207, 211, 214, 216, 224, 226, 228], "q = (1/2, 1/2, 1/2)": [48, 48, 53, 53, 86, 86, 91, 91, 96, 96, 97, 97, 109, 109, 111, 111, 113, 113, 120, 120, 124, 124, 127, 127, 134, 134, 135, 135, 137, 137, 142, 142, 154, 154, 159, 159, 161, 161, 166, 166, 168, 168, 171, 171, 172, 172, 174, 174, 177, 177, 179, 179, 184, 184, 185, 185, 192, 192, 208, 208, 212, 212, 219, 219, 228, 228]}, "dispersion_cm-1": {"(ζ, 0, 0)": {"ζ = 0": [0, 0, 0, 35, 35, 37, 45, 54, 66, 69, 77, 77, 83, 92, 92, 105, 106, 108, 109, 113, 126, 126, 127, 128, 131, 132, 132, 132, 133, 136, 140, 146, 148, 149, 152, 154, 157, 159, 160, 162, 163, 165, 165, 165, 166, 168, 174, 174, 175, 176, 179, 180, 181, 186, 187, 194, 197, 215, 216, 216, 218, 228, 234, 250, 252, 265], "ζ = 1/2*": [48, 48, 52, 53, 87, 89, 89, 92, 94, 96, 97, 102, 103, 106, 110, 114, 117, 118, 118, 119, 120, 123, 129, 129, 131, 132, 133, 136, 139, 139, 143, 149, 150, 153, 156, 156, 159, 161, 164, 164, 169, 170, 170, 171, 172, 174, 175, 176, 176, 178, 179, 181, 182, 184, 184, 186, 191, 193, 207, 208, 211, 215, 218, 220, 226, 227], "ζ = 1": [38, 42, 43, 45, 51, 52, 62, 69, 70, 78, 79, 83, 84, 85, 85, 92, 92, 94, 101, 106, 110, 114, 116, 116, 121, 122, 128, 128, 132, 134, 143, 145, 145, 146, 147, 150, 151, 154, 157, 159, 166, 170, 170, 172, 172, 173, 175, 177, 178, 181, 182, 186, 191, 194, 197, 197, 207, 213, 219, 223, 228, 233, 233, 240, 243, 243]}, "(0, ζ, 0)": {"ζ = 0": [0, 0, 0, 35, 35, 37, 45, 54, 66, 72, 77, 77, 83, 92, 92, 105, 106, 108, 109, 113, 126, 126, 127, 128, 131, 132, 132, 133, 133, 137, 140, 146, 148, 149, 149, 154, 157, 159, 160, 162, 163, 165, 165, 166, 167, 168, 172, 174, 175, 176, 179, 180, 181, 186, 187, 194, 197, 212, 216, 216, 218, 228, 234, 247, 252, 266], "ζ = 1/2*": [29, 33, 34, 39, 42, 44, 54, 58, 69, 70, 75, 78, 86, 91, 92, 97, 100, 101, 105, 108, 110, 117, 120, 120, 125, 130, 132, 133, 142, 142, 144, 146, 147, 147, 148, 150, 152, 154, 156, 159, 164, 167, 168, 169, 170, 172, 173, 174, 176, 177, 180, 189, 190, 192, 194, 194, 196, 213, 214, 220, 227, 229, 231, 243, 248, 255], "ζ = 1": [38, 42, 43, 45, 51, 52, 62, 69, 70, 78, 79, 83, 84, 85, 85, 92, 92, 94, 101, 106, 110, 114, 116, 116, 121, 122, 128, 128, 132, 134, 143, 145, 145, 146, 147, 150, 151, 154, 157, 159, 166, 170, 170, 172, 172, 173, 175, 177, 178, 181, 182, 186, 191, 194, 197, 197, 207, 213, 219, 223, 228, 233, 233, 240, 243, 243]}, "(0, 0, ζ)": {"ζ = 0": [0, 0, 0, 35, 37, 41, 45, 54, 66, 69, 77, 83, 84, 92, 92, 105, 106, 108, 109, 114, 126, 127, 127, 128, 131, 132, 132, 132, 133, 136, 140, 146, 148, 149, 151, 154, 158, 159, 160, 162, 165, 165, 165, 166, 167, 168, 168, 174, 174, 175, 176, 179, 180, 181, 186, 187, 197, 203, 215, 216, 218, 226, 234, 252, 265, 271], "ζ = 1/4*": [10, 10, 18, 29, 29, 48, 49, 50, 64, 65, 79, 84, 84, 91, 95, 106, 107, 107, 109, 113, 126, 127, 128, 128, 131, 131, 132, 132, 133, 135, 142, 146, 147, 150, 150, 154, 158, 159, 160, 162, 165, 165, 166, 166, 167, 168, 168, 173, 174, 176, 176, 177, 181, 181, 185, 186, 199, 203, 215, 217, 217, 223, 238, 249, 266, 270], "ζ = 1/2": [20, 20, 20, 20, 34, 34, 58, 58, 58, 58, 82, 82, 88, 88, 101, 101, 108, 108, 110, 110, 127, 127, 129, 129, 131, 131, 132, 132, 132, 132, 146, 146, 146, 146, 152, 152, 159, 159, 161, 161, 166, 166, 166, 166, 167, 167, 171, 171, 175, 175, 177, 177, 181, 181, 186, 186, 202, 202, 216, 216, 219, 219, 244, 244, 268, 268]}}, "density_of_states": {"bin_width_cm-1": 20, "percent_of_modes": [0, 2, 6, 4, 9, 11, 12, 14, 19, 10, 6, 5, 1, 0]}, "mean_frequency_cm-1": 144, "mean_frequency_by_element_cm-1": {"Na": 161, "Ba": 86, "Cl": 143}, "debye_temperature_of_the_mean_frequency_K": 276, "widest_gap_cm-1": 0, "zero_point_energy_meV_per_atom": 26.8, "vibrational_free_energy_meV_per_atom": {"50 K": 26, "100 K": 22, "200 K": 0, "298 K": -33, "600 K": -177, "1000 K": -427}, "vibrational_entropy_J_per_K_mol_atoms": {"50 K": 4.1, "100 K": 13.1, "200 K": 27.3, "298 K": 36.6, "600 K": 53.6, "1000 K": 66.3}, "isochoric_heat_capacity_J_per_K_mol_atoms": {"50 K": 8.3, "100 K": 17.4, "200 K": 22.6, "298 K": 23.9, "600 K": 24.7, "1000 K": 24.8}, "isochoric_specific_heat_at_298_K_J_per_g_K": 0.594, "mean_on_site_force_constant_N_per_m": {"Na": 38, "Ba": 83, "Cl": 47}, "rms_displacement_along_one_axis_at_298_K_Å": {"Na": 0.143, "Ba": 0.131, "Cl": 0.133}, "rms_displacement_along_one_axis_at_0_K_Å": {"Na": 0.072, "Ba": 0.044, "Cl": 0.062}, "rms_displacement_by_axis_at_298_K_Å": {"Na": {"a": 0.146, "b": 0.144, "c": 0.137}, "Ba": {"a": 0.097, "b": 0.147, "c": 0.142}, "Cl": {"a": 0.131, "b": 0.137, "c": 0.132}}}, "structure": {"cell": {"a": 4.11, "b": 12.908, "c": 19.952}, "sites": [["Na", "8f", 0, 0.0937, 0.1232], ["Na", "8f", 0, 0.3612, 0.0385], ["Ba", "4c", 0, 0.8391, 0.25], ["Cl", "4a", 0, 0, 0], ["Cl", "4c", 0, 0.166, 0.25], ["Cl", "8f", 0, 0.2685, 0.5881], ["Cl", "8f", 0, 0.4541, 0.1598]], "relaxed_in": "r²SCAN+rVV10", "starting_structure": "a calculated one from the Alexandria database"}, "ground_state": {"method": "r²SCAN+rVV10", "program": "dft", "energy_above_hull_meV_per_atom": 28, "magnetic_order": "none"}, "notes_on_the_results": {"notes": ["The zone's boundary is listed only where a wave doubles the cell. The softest mode there has 48% of its kinetic energy on Cl, 32% on Ba and 20% on Na, and moves the atoms mostly along b.", "The spectrum has no gap wider than 6 cm⁻¹."]}, "run_times": {"this_property": ["r²SCAN+rVV10 single point (22 atoms, 40 k-points): 64 s on 4 vCPUs (Intel Xeon).", "r²SCAN+rVV10 single point, 95 runs: from 8 s (22 atoms, 40 k-points) to 52 s (44 atoms, 20 k-points) on 16 vCPUs, summing to 44 min.", "r²SCAN DFPT permittivity and Born charges with their ground state (22 atoms, 24 k-points, further k-points of its own for the field's response): 23 s on 16 vCPUs (Intel Xeon).", "phonopy, phonon spectrum and thermal properties from given force constants (22 atoms): 5 s on 4 vCPUs (AMD EPYC).", "phonopy, phonon density of states from given force constants (22 atoms): 2 s on 4 vCPUs (AMD EPYC).", "phonopy, phonon dispersion from given force constants (22 atoms): 2 s on 4 vCPUs (AMD EPYC).", "Together these used 12 vCPU-hours."]}}